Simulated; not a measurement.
{"formula": "BaV2O5", "space_group": "Pmmn", "property": "band gap", "method": {"name": "HSE06, without phonons or spin–orbit coupling", "program": "dft", "known_error": "In our tests on seven magnetic oxides of Ti or V, HSE06's gap was 0.9 to 2.2 eV wider than the measured one."}, "notes": ["HSE06's band edges were sought on its k-mesh, at points where the ground state's bands lie at or near their edges, and where its own levels pointed to a narrower gap. So a place that symmetry doesn't fix is usually taken from those bands, and is only rough.", "Excitations within a partly filled d shell can absorb light far below this gap.", "Coordinates of k are in the reciprocal axes of the conventional cell.", "The remaining notes are on the crystal's structure and ground state.", "r²SCAN+U can choose the wrong magnetic order, or give one to a crystal that really has none.", "A U can give moments to a compound with one d electron that really has none, as it does the metal SrVO₃, and VO₂, whose ions really pair."], "values": {"band_gap_eV": 3.31, "gap_type": "indirect", "valence_top_at": "zone-boundary point k = (0.5, 0, 0)", "conduction_bottom_at": "near k = (0.28, 0, 0)", "least_direct_gap_eV": 3.42, "least_direct_gap_at": "near k = (0.32, 0.12, 0.03)", "sizes_of_the_largest_moments_within_atomic_spheres_μB": {"V": 0.71}}, "structure": {"origin_choice": 2, "cell": {"a": 3.852, "b": 10.876, "c": 5.546}, "sites": [["Ba", "2a", 0.25, 0.25, 0.112], ["V", "4e", 0.25, 0.5947, 0.4026], ["O", "2b", 0.25, 0.75, 0.5597], ["O", "4e", 0.25, 0.0739, 0.506], ["O", "4e", 0.25, 0.6086, 0.1066]], "relaxed_in": "r²SCAN+U (U = 1 eV on V)", "starting_structure": "a guess, made by putting other elements into another crystal's structure, and relaxing or resizing it with learned potentials"}, "ground_state": {"method": "r²SCAN+U", "program": "dft", "energy_above_hull_meV_per_atom": 37, "band_gap_eV": 1.72, "magnetic_order": "antiferromagnetic"}, "run_times": {"this_property": ["HSE06 single point with band energies (16 atoms, 32 k-points, bands at 4 k-points, spin-polarised): 56 s on 16 vCPUs (AMD EPYC)."]}}